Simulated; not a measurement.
{"formula": "FrGdZnSe3", "space_group": "Cmcm", "property": "electric field gradients and quadrupole couplings", "method": {"name": "r²SCAN+rVV10", "program": "dft", "known_error": "In our tests on 74 crystals, none a known magnet or with a U, 83 quadrupole couplings lay typically 10% from the measured ones, but small ones can be far off, and in four salts with nearly degenerate d orbitals Fe's Mössbauer splittings were mostly 1.6 to 3 times too large."}, "notes": ["The gradients are for atoms at rest. Vzz is the tensor's principal value of largest size. A coupling is the size of eQVzz/h, for the isotope's tabulated quadrupole moment Q (Stone, IAEA, INDC(NDS)-0833, 2021). A site's number counts its element's sites in the structure's order.", "Spin–orbit coupling is left out, which can move the gradients at and beside Gd. In our tests it moved some heavy elements' by next to nothing, and Bi's in Bi₂Se₃ by over half.", "The gradient at Gd is less sure than the known error says: in our tests on three metals, Gd's was 0.4 to 1.6 times the measured one.", "We haven't compared a gradient at Fr with measurement, so the known error doesn't cover it.", "The gradients are those of the magnetic state, whose order, uneven filling of the orbitals or slight distortion can give a site a gradient or an asymmetry that the structure's symmetry forbids. Where it makes a site's atoms differ, the largest is given. An NQR line leaves out the hyperfine field of that order, which would split it.", "The remaining notes are on the crystal's structure and ground state.", "Nearly all the compounds of Fr from which the hull is built are copies of like elements' compounds, so a missing competing phase is likelier than usual.", "The gap in r²SCAN+rVV10 is typically 20 to 30% too narrow, by our tests.", "With spin–orbit coupling a gap in r²SCAN+rVV10 is usually too narrow, so it needn't be nearer the real one than the gap without.", "r²SCAN+rVV10 can choose the wrong magnetic order, or give one to a crystal that really has none."], "caution": "The crystal's structure or ground state is in some doubt; see the notes after the results.", "values": {"sites": {"Fr": {"Vzz_1e21_V_per_m2": 14.1, "asymmetry": 0.56}, "Gd": {"Vzz_1e21_V_per_m2": 5.53, "asymmetry": 0.3, "isotope": "155Gd", "quadrupole_coupling_size_MHz": 170, "highest_NQR_line_MHz": 86.3}, "Zn": {"Vzz_1e21_V_per_m2": -3.94, "asymmetry": 0.14, "Vzz_axis": "along c", "isotope": "67Zn", "quadrupole_coupling_size_MHz": 11.6, "highest_NQR_line_MHz": 3.48}, "Se1": {"Vzz_1e21_V_per_m2": 12.3, "asymmetry": 0.68}, "Se2": {"Vzz_1e21_V_per_m2": 16.1, "asymmetry": 0.05}}}, "structure": {"cell": {"a": 4.167, "b": 16.111, "c": 11.011}, "sites": [["Fr", "4c", 0, 0.26, 0.25], ["Gd", "4a", 0, 0, 0], ["Zn", "4c", 0, 0.5406, 0.25], ["Se", "4c", 0, 0.948, 0.25], ["Se", "8f", 0, 0.3825, 0.5602]], "relaxed_in": "r²SCAN+rVV10", "starting_structure": "a guess, made by putting other elements into another crystal's structure, with its cell estimated from like compounds, by learned potentials and a fit to DFT's volumes"}, "ground_state": {"method": "r²SCAN+rVV10", "program": "dft", "energy_above_hull_meV_per_atom": 0, "magnetic_order": "antiferromagnetic"}, "notes_on_the_results": {"notes": ["The remaining notes are on the crystal's structure and ground state.", "The ground state's band edges weren't searched for again with spin–orbit coupling, so its gap with that may be too wide."]}, "run_times": {"this_property": ["r²SCAN+rVV10 single point with electric field gradients (24 atoms, 72 k-points, spin-polarised): 4.5 min on 16 vCPUs (Intel Xeon)."]}}